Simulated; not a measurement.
{"formula": "CsNi(SCN)3", "space_group": "P2_1/c", "property": "Bader charges", "method": {"name": "r²SCAN, with Bader's analysis of the density", "program": "our DFT code", "known_error": "In our tests on over 100 crystals, our DFT code's and VASP's mean charges of an element differed by 0.01 e in the median, and by about 0.3 e at most, in perchlorates, where our DFT code's match a calculation with all the electrons."}, "notes": ["Sites are numbered by element in the order of the structure's list, and are given only where an element's atoms differ by 0.05 e or more.", "A Bader charge is not an oxidation state: in a salt it's usually smaller, and in an alloy it also counts how the atoms share the space.", "Our own script averages the atoms' charges, and gives any maximum of the density on a bond between two like atoms of a non-metal or metalloid to those atoms.", "The remaining notes are on the crystal's structure and ground state.", "r²SCAN can choose the wrong magnetic order, or give one to a crystal that really has none."], "caution": "The crystal's structure or ground state is in some doubt; see the notes after the results.", "structure": {"cell": {"a": 5.548, "b": 13.429, "c": 13.211, "beta": 108.23}, "sites": [["Cs", "4e", 0.0643, 0.2237, 0.2158], ["Ni", "2a", 0, 0, 0], ["Ni", "2d", 0.5, 0, 0.5], ["C", "4e", 0.0324, 0.594, 0.0707], ["C", "4e", 0.3171, 0.5479, 0.7363], ["C", "4e", 0.4795, 0.6164, 0.4928], ["N", "4e", 0.164, 0.0602, 0.4315], ["N", "4e", 0.1944, 0.5086, 0.6582], ["N", "4e", 0.2725, 0.5859, 0.4736], ["S", "4e", 0.2317, 0.1587, 0.981], ["S", "4e", 0.3029, 0.6429, 0.0731], ["S", "4e", 0.4864, 0.6066, 0.8435]], "relaxed_in": "r²SCAN", "starting_structure": "a measured one from the Crystallography Open Database"}, "values": {"mean_charges_e": {"Cs": 0.88, "Ni": 1.17, "C": 0.56, "N": -1.41, "S": 0.16}, "charges_of_unlike_sites_e": {"Ni1": 1.25, "Ni2": 1.1}, "mean_basin_volumes_Å3": {"Cs": 39.1, "Ni": 9.8, "C": 11.2, "N": 18.0, "S": 29.0}}, "ground_state": {"method": "r²SCAN", "program": "our DFT code", "energy_above_hull_meV_per_atom": 197, "magnetic_order": "antiferromagnetic", "kind_of_order_is_decided_in_this_method": false}, "notes_on_the_results": {"notes": ["The basins leave out 4% of the cell, where the density is under 0.001 electrons per bohr³.", "The remaining notes are on the crystal's structure and ground state.", "The magnetic order is undecided, since the lowest states are too close to rank with confidence.", "The gap depends on the order: in r²SCAN and on the same k-points, another state, with a net moment of 2.0 μB per formula unit, has a gap that is 0.10 eV narrower.", "Without a U, the gap in r²SCAN of a compound with moments on an open d shell can be several times too narrow."]}, "run_times": {"this_property": ["Our DFT code, r²SCAN single point with Bader charges (44 atoms, 48 k-points, spin-polarised): 2.6 min on 16 vCPUs (AMD EPYC)."]}}